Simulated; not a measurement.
{"step": "Ni(CH2CHCH2)(Cp)* + O* → Ni(cyclo[CCHCHCHCH])(CH2CHCH2)* + OH*", "abbreviations": {"Cp": "cyclopentadienyl, C5H5"}, "face": "Ni(111)", "about": "Part of a network of reactions for the thermal atomic layer deposition of Ni on itself. The slab was cut from the crystal at rev-vdW-DF2's lattice (a = 3.497 Å), and is 6.1 Å thick, with its lowest 50% of atoms held. It's a magnet in rev-vdW-DF2, with up to 0.7 μB on an atom, and the learned potentials that proposed its structures take no spin. In rev-vdW-DF2's tests of this slab with Cl, CO and an adatom, a finer k-mesh than the energies' moved an energy of adsorption by up to 0.01 eV (0.8%), a wider cell (where the site was the same) by 0.007 eV (0.4%), and more held layers by 0.01 eV (0.6%), where the percentages are of those energies' mean size. r²SCAN+rVV10 makes the clean slab a stronger magnet than rev-vdW-DF2 does (0.81 μB an atom against 0.65), and can stand apart on it: counted from CH₄ and H₂, it puts a C atom 0.48 eV higher, against at most 0.13 on the pure metals without spin.", "method": "Plane-wave PAW DFT in our DFT code. rev-vdW-DF2 made the structures and vibrations, from starts that learned potentials proposed, and r²SCAN+rVV10, optB88-vdW and RPBE are single points on those structures. optB88-vdW is close kin to rev-vdW-DF2, so their agreement shows little, and RPBE has no dispersion, so it binds large fragments too weakly. A star marks what is adsorbed. Each fragment is alone in its cell on a clean face, where a film that grows is crowded and rough. Energies are electronic, with no zero-point energy unless they say so. The slab is Ni100, with its lowest 50 atoms held, in a cell of 1.32 nm² by 25 Å, with a dipole correction. Its k-mesh is 2×2 shifted for structures and 2×2 shifted for energies, which are extrapolated from a Gaussian smearing of 0.2 eV. Each energy had a search for lower electronic states. rev-vdW-DF2's also tested for a magnet, and the other methods have spin only where it found one. Wavenumbers are with the slab held still, so by the reduced mass the stretch of a bond to one of its atoms is too low, by up to about half where that atom is much the lighter. Reactants and products are each at their lowest found, and apart, from runs that aren't among those timed here. For a metal complex that any cycle doses, a whole silane, H2, O2, O3 and N2O, that is only among the forms in which it lands from the gas. Atoms count as bonded within 1.22 times the sum of their covalent radii plus 0.1 Å, and hollows of different stacking aren't told apart.", "search": "The learned potential PET-MAD began 18 scans and 40 guesses with the bonds half made, and refined the lowest, which it also tried at 24 other places. Another learned potential climbed from 32 copies of the lowest tops. DFT tried 3 of the lowest paths, and a lower one may exist. Moves between sites and conformers are taken to be faster than the step. One calculator jumped between all these structures, which is the likely cause of any warning on its trajectory's energy.", "known_errors": ["Against 15 barriers of small molecules on Ru, Rh, Ir and NiAl, derived from measurements (three are those of functionals that match molecular beams, one of them RPBE), the mean absolute error was 0.41 eV (46% of the mean size) in rev-vdW-DF2, 0.50 (55%) in r²SCAN+rVV10, 0.35 (39%) in optB88-vdW and 0.16 (18%) in RPBE. On average rev-vdW-DF2 put the 7 from the gas 0.56 eV (77%) too low, the 5 splittings on the surface 0.29 eV (31%) too low and the 3 recombinations 0.28 eV (22%) too high. In rev-vdW-DF2, 29 differences between them of over 0.2 eV (0.87 on average) were 58% off, and 86% had the right sign. So rev-vdW-DF2 missed our pass mark (0.2 eV and 25%, with differences under 50% off and 85% right in sign). RPBE met it. Trends between faces are barely tested. No measured case had a halogen, a precursor or a large ligand, or was on Mo or a silicide.", "In all 26 whole reactions that were checked against tabulated enthalpies (of metal halides, carbonyls and RuO₄), all four methods put the way from the gaseous precursor to the film too far uphill, by a mean 1.6 to 1.9 eV a molecule (47% to 57% of the mean size). Their spread doesn't show this error, and how it's shared among the steps is unknown.", "A random 162 steps were searched again on PET-MAD alone, about three times as hard and from another seed. In rev-vdW-DF2 its top was over 0.1 eV lower (about 14% of a typical barrier) in 24, and that much higher in 11. Only 10 of the lower ones were converged saddles that lead to the products, and those were at most 0.5 eV lower.", "As a test of the program alone, VASP made r²SCAN+rVV10 single points on the same structures for 1099 steps of smaller fragments without spin. Its barriers differed from our DFT code's by a mean 0.004 eV (0.6% of their mean size), and by at most 0.03."], "outcome": "The top is a saddle that was converged on DFT's forces, with a negative curvature along its mode. DFT relaxations from its two sides gave the structures before and after it. Those could stop at 0.05 eV/Å, so either may be a shelf and no true minimum.", "top_above_the_reactants_eV": {"rev-vdW-DF2": 1.06, "r²SCAN+rVV10": 0.86, "optB88-vdW": 1.04, "RPBE": 0.96, "range": "0.20 eV, 20% of their mean size (0.20 eV without RPBE)"}, "reaction_energy_eV": {"rev-vdW-DF2": -1.51, "r²SCAN+rVV10": -1.81, "optB88-vdW": -1.52, "RPBE": -1.0, "range": "0.81 eV, 55% of their mean size (0.30 eV without RPBE)", "signs": "agree"}, "rates": {"about": "By transition-state theory, at kT/h over the highest in free energy of the top and the two sides, with no tunnelling, diffusion or count of equivalent paths. Where two fragments meet, a constant is per site, and is to be multiplied by both coverages. The adsorbate's atoms vibrate harmonically on a rigid slab, with imaginary modes and those under 50 cm⁻¹ raised to that, which understates the entropy of what is loosely bound.", "°C": [200, 300, 400], "forward": {"rev-vdW-DF2_zero_point_change_to_the_top_eV": -0.11, "rev-vdW-DF2_prefactor_over_the_top_at_300_°C_per_s": "7.1e+12", "log10_rate_constant_per_s": {"rev-vdW-DF2": [2.7, 4.5, 5.8], "r²SCAN+rVV10": [4.9, 6.3, 7.3], "optB88-vdW": [3.0, 4.7, 6.0], "RPBE": [3.7, 5.3, 6.5], "range": [2.2, 1.8, 1.5], "range_without_RPBE": [2.2, 1.8, 1.5]}}, "backward": {"rev-vdW-DF2_zero_point_change_to_the_top_eV": -0.1, "rev-vdW-DF2_prefactor_over_the_top_at_300_°C_per_s": "3.6e+13", "log10_rate_constant_per_s": {"rev-vdW-DF2": [-12.7, -8.1, -4.9], "r²SCAN+rVV10": [-13.7, -8.9, -5.6], "optB88-vdW": [-12.6, -8.0, -4.8], "RPBE": [-6.3, -2.8, -0.4], "range": [7.4, 6.1, 5.2], "range_without_RPBE": [1.1, 0.9, 0.8]}}}, "in_rev-vdW-DF2": {"apart": {"Ni(CH2CHCH2)(Cp)*": "C to 1 Ni (×5)", "O*": "O to 3 Ni", "Ni(cyclo[CCHCHCHCH])(CH2CHCH2)*": "Ni to 3 Ni; C to 1 Ni (×5)", "OH*": "O to 3 Ni"}, "along_the_path": {"before": {"eV_against_the_top_on_the_structures_mesh": -1.17, "parting_C18–H19_Å": 1.09, "forming_H19–O20_Å": 2.65, "bonded": "C to 1 Ni (×5); O to 3 Ni"}, "top": {"eV_against_the_top_on_the_structures_mesh": 0.0, "parting_C18–H19_Å": 1.45, "forming_H19–O20_Å": 1.26, "bonded": "C to 1 Ni (×3); H to 1 Ni; O to 3 Ni"}, "after": {"eV_against_the_top_on_the_structures_mesh": -0.65, "parting_C18–H19_Å": 2.56, "forming_H19–O20_Å": 0.98, "bonded": "C to 1 Ni (×2); C to 3 Ni; O to 2 Ni"}}, "at_the_top": {"bonds_to_the_slab_Å": {"C10–Ni(s)": [2.16], "C16–Ni(s)": [2.16], "C18–Ni(s)": [2.04], "H19–Ni(s)": [1.8], "O20–Ni(s)": [1.88, 1.89, 2.12]}, "own_bonds_Å": {"Ni1–C2": 1.99, "Ni1–C5": 1.94, "C2–C5": 1.42, "Ni1–C7": 2.02, "C5–C7": 1.41, "Ni1–C10": 2.18, "Ni1–C12": 2.13, "C10–C12": 1.43, "Ni1–C14": 2.08, "C12–C14": 1.43, "Ni1–C16": 2.14, "C14–C16": 1.44, "Ni1–C18": 2.11, "C10–C18": 1.48, "C16–C18": 1.48, "H19–O20": 1.26}, "bader_charge_e": -0.75, "bader_charges_e": {"Ni1": 0.58, "C2": -0.12, "C5": -0.07, "C7": -0.12, "C10": -0.18, "C12": -0.1, "C14": -0.11, "C16": -0.19, "C18": -0.4, "O20": -0.98}, "work_function_eV": {"clean": 5.34, "with_it": 4.03}, "d_band_centre_of_the_bonded_atoms_when_clean_eV": -1.46, "moment_of_the_cell_μB": {"clean": 64.57, "with_it": 64.16}, "largest_move_of_a_slab_atom_Å": 0.12, "wavenumbers_cm-1": "1506i 40 42 50 63 86 119 130 156 162 274 302 335 346 347 369 393 447 476 515 530 544 702 718 737 743 805 818 820 872 892 901 910 941 954 986 1005 1027 1039 1056 1161 1180 1209 1235 1266 1348 1354 1368 1376 1456 1472 3019 3025 3048 3053 3053 3111 3120 3124 3136", "structure_Å": "Ni1 0.00 0.00 3.91; C2 0.29 -0.20 5.87; H3 0.71 -1.21 5.99; H4 0.82 0.59 6.41; C5 -1.08 -0.03 5.53; H6 -1.60 0.90 5.76; C7 -1.63 -0.96 4.62; H8 -2.59 -0.77 4.14; H9 -1.30 -2.00 4.63; C10 -0.08 1.36 2.21; H11 -0.93 2.04 2.27; C12 1.13 1.53 2.96; H13 1.45 2.46 3.43; C14 1.84 0.30 2.99; H15 2.80 0.13 3.46; C16 1.11 -0.68 2.21; H17 1.29 -1.75 2.28; C18 -0.17 -0.07 1.81; H19 -1.43 -0.79 1.77; O20 -2.46 -1.37 1.36; Ni(s) 0.16 1.62 0.08; Ni(s) 1.43 -0.59 0.08; Ni(s) -1.04 -0.55 0.03; Ni(s) -2.33 -2.77 0.10; Ni(s) -3.61 -0.55 0.10"}}, "notes": ["Ni(CH2CHCH2)(Cp)* is taken as it lands from the gas, with no full bond from its Ni to the slab. A form with one may be much lower, and may be the one in which it lands on another face.", "Whatever has over nine atoms other than H is in a wider cell than the rest. Each energy is taken against its own cell's clean slab."], "doubts": ["Some of these results are doubtful; see the notes after them."], "notes_on_the_results": {"doubts": ["Ni(cyclo[CCHCHCHCH])(CH2CHCH2)* has a ring that lies on the slab, and holds its Ni by only one carbon, so it's well on the way to splitting.", "The minimum just before the top, with the reactants side by side, lies 0.12 eV below them apart, so the barrier from there is that much higher."]}, "run_times": ["a search for a fragment's poses with the learned potential PET-MAD (119 atoms): 1,045 s on 16 vCPUs (Intel Xeon).", "a search for a step's saddles with the learned potential PET-MAD (120 atoms): 1,391 s on 16 vCPUs (AMD EPYC).", "rev-vdW-DF2 search for a saddle and its ends in our DFT code, with the learned potential PET-MAD choosing the steps (120 atoms): 17,481 s on 16 vCPUs (Intel Xeon).", "rev-vdW-DF2 relaxation of a slab in our DFT code (100 atoms): 535 s on 16 vCPUs (Intel Xeon).", "rev-vdW-DF2 single point on a slab in our DFT code, with a search for lower electronic states, 3 runs (100 to 120 atoms): 339 to 577 s each on 16 vCPUs (AMD EPYC, Intel Xeon).", "r²SCAN+rVV10 single point on a slab in our DFT code, with a search for lower electronic states, 2 runs (100 to 120 atoms): 675 to 732 s each on 16 vCPUs (AMD EPYC, Intel Xeon).", "optB88-vdW single point on a slab in our DFT code, with a search for lower electronic states, 2 runs (100 to 120 atoms): 526 to 571 s each on 16 vCPUs (Intel Xeon).", "RPBE single point on a slab in our DFT code, with a search for lower electronic states, 2 runs (100 to 120 atoms): 389 to 471 s each on 16 vCPUs (Intel Xeon).", "searches for saddles and their ends with a learned potential, and not DFT (120 atoms): 23 s on one shared H100.", "rev-vdW-DF2 force constants of an adsorbate by finite differences in our DFT code, 4 runs (120 atoms): 1,714 to 2,569 s each on 16 vCPUs (AMD EPYC, Intel Xeon)."]}